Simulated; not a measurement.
{"series": "The residual resistivity of Ru2Al3 (Os2Al3 type) with Ru on sites of Al", "what_changes": "their number", "about": "These values are gathered from the members' own records, and the series may have further members that aren't given here. A pair of members is compared in the methods that have both. The methods disagree on it if two put it in opposite orders, each by more than any stated margin, and it's otherwise too close to tell if one is within that margin. Signs are counted likewise. A percentage is null where the mean size is within the margin. Agreement between methods doesn't show that they're right.", "quantities": [{"quantity": "the residual resistivity, in µΩ·cm", "methods_and_checks": ["The Kubo–Greenwood formula on plane-wave DFT in VASP, with our own extrapolation from an added scattering rate η to none, in three random supercells of about 200 sites, with their atoms at rest after relaxations by a learned potential and then PBEsol. The cells' scatter leaves a value unsure by several per cent or more, in all the methods alike, so close members' order is unsure. We didn't calculate whether a crystal would hold so much disorder. We compared about 680 of our results with about 3 defects for each 100 sites, in PBEsol, with the dilute limit by another method and program, which they needn't match exactly. In hosts with ample carriers, about 530 defects with no spin gave a median of 0.99 times that limit, with four fifths between 0.78 and 1.22 times, and all between 0.3 and 2.5. Another 70 weak scatterers, whose limit is under 5 µΩ·cm, gave 0.8 to 2.3 times, and 34 that were run with spin 0.2 to 1.9. In semimetals and other hosts with few carriers, 46 gave 0.1 to 3.3 times. That leaves out the cases that we call unresolved and ten whose guests lay in another place, and no larger amount was compared. The functionals share these errors, so their spread is no bound on them. This method narrowly passed its lab check on crystals. r²SCAN (or PBEsol, for three with moments) was off by a factor of 1.32 on average, where our limit for passing is 1.35, against the measured residual resistivities of 21 crystals with 2 to 26% of vacancies or solutes. It gave 0.6 to 1.3 times the measured value, but 3.5 times for one nitride whose perfect crystal is unstable. It put in the right order all ten pairs that differ only in amount, and whose measured values differ by over 20%. None had interstitials or exchanged atoms, and none was of NiAl, TiN, Ru, Mo, Rh or Ir."], "members": [{"member": "3.0 for each 100 of all its sites, which is 5% of its Al sites", "note": "In PBEsol, r²SCAN and LDA the cells differ so much that the value is over 15% unsure. Its moments began parallel, and its electrons' spins never flip. Unaligned moments or spin–orbit coupling could raise the value. r²SCAN tends to overestimate metals' moments. ", "PBEsol": 117.0, "r²SCAN": 114.0, "LDA": 117.0}, {"member": "6.0 for each 100 of all its sites, which is 10% of its Al sites", "note": "In PBEsol and LDA the cells differ so much that the value is over 15% unsure. Its moments began parallel, and its electrons' spins never flip. Unaligned moments or spin–orbit coupling could raise the value. r²SCAN tends to overestimate metals' moments. ", "PBEsol": 182.0, "r²SCAN": 198.0, "LDA": 180.0}, {"member": "12.0 for each 100 of all its sites, which is 20% of its Al sites", "note": "Its moments began parallel, and its electrons' spins never flip. Unaligned moments or spin–orbit coupling could raise the value. r²SCAN tends to overestimate metals' moments. A cell changed its shape by 4%, which a film's surroundings might not allow.", "PBEsol": 252.0, "r²SCAN": 282.0, "LDA": 245.0}], "agreement": {"margin": 2.0, "all methods": {"on_each_member's_sign": {"agree": 3, "disagree": 0}, "on_each_pair's_order": {"agree": 3, "disagree": 0}}, "r²SCAN against PBEsol": {"on_each_member's_sign": {"agree": 3, "disagree": 0}, "on_each_pair's_order": {"agree": 3, "disagree": 0}, "mean_difference": 14.3, "mean_absolute_difference_as_percent_of_the_mean_size": 8.9, "mean_absolute_difference_in_changes_between_members_as_percent_of_their_mean_size": 24.4}, "LDA against PBEsol": {"on_each_member's_sign": {"agree": 3, "disagree": 0}, "on_each_pair's_order": {"agree": 3, "disagree": 0}, "mean_difference": -3.0, "mean_absolute_difference_as_percent_of_the_mean_size": 1.6, "mean_absolute_difference_in_changes_between_members_as_percent_of_their_mean_size": 5.2}}}]}